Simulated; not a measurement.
{"formula": "K2Cu2TeO6", "space_group": "C2/m", "property": "relaxed structure and formation energy", "method": {"name": "r²SCAN+U (U = 3 eV on Cu)", "program": "dft", "known_error": "On oxides, oxysalts and halides of mono- and divalent Cu in our tests, each left out of the fit of its elements' energies, it missed measured formation enthalpies by 0.02 eV per atom on average. Its competing phases and elements may have used any of our builds. Put on one zero, their energies agreed within 0.13 meV per atom in nine of ten, but about one magnetic run in fifty ended in another state."}, "notes": ["A learned potential took the relaxation's first steps, and DFT finished it. No distortion of lower symmetry was looked for, except any that an order of spins or orbitals brings, so the crystal may be unstable against one.", "The values with spin–orbit coupling rest on a further run, with no atom moved and the spins started along c. All the others leave it out.", "The hull is built from a list of measured and predicted phases of these elements, in the same method. Most of those were relaxed by a learned potential and then loosely by DFT, which in a few left the potential's cell as it was.", "The energies of the metals with a U, and of O₂, F₂ and Cl₂, each have a shift that is fitted to measured formation enthalpies.", "A label such as O1 counts that element's sites, in the structure's order.", "The formation energy is relative to bcc K, Cu's fitted energy, trigonal Te and O₂'s fitted energy.", "Our list of phases has no other structure of this formula, so none was compared.", "Its gap is called direct or indirect in the zone of the magnetic cell, which is twice as large as the crystal's primitive cell and folds its bands.", "In our tests on ten oxides and oxychlorides of divalent Cu, the gap in r²SCAN with a U missed measured ones by 0.4 eV on average, and was from 1.0 too narrow to 0.4 too wide.", "r²SCAN+U can choose the wrong magnetic order, or give one to a crystal that really has none."], "caution": "Some of these results are doubtful; see the notes after them.", "values": {"formation_energy_eV_per_atom": -1.343, "energy_above_hull_meV_per_atom": 0, "band_gap_eV": 2.24, "gap_is_direct": false, "least_direct_gap_eV": 2.27, "density_g_per_cm3": 4.55, "volume_Å3_per_atom": 14.24, "magnetic_order": "antiferromagnetic", "kind_of_order_is_decided_in_this_method": true, "net_moment_μB_per_formula_unit": 0.0, "formation_energy_with_spin_orbit_eV_per_atom": -1.337, "band_gap_with_spin_orbit_eV": 2.24, "dimensions_of_bonding": 3, "is_polar": false, "nearest_neighbours_Å": {"Te–O": 1.92, "Cu–O": 1.99, "K–O": 2.58}, "neighbours": {"K": "6 O (2 at 2.58, 2 at 2.70 and 2 at 2.79 Å)", "Cu": "6 O (2 at 1.99, 2 at 2.00 and 2 at 2.59 Å)", "Te": "6 O (4 at 1.92 and 2 at 2.01 Å) [TeO₆ octahedron, angles 85 to 95°]", "O1": "2 Cu at 2.00 Å, 1 Te at 2.01 Å and 2 K at 2.79 Å", "O2": "1 Te at 1.92 Å, 2 Cu at 1.99 and 2.59 Å and 2 K at 2.58 and 2.70 Å"}, "shortest_distances_of_other_pairs_Å": {"Cu–Cu": 2.9, "K–K": 3.14, "K–Cu": 3.49}, "lowest_mixture_of_other_formulas": [{"formula": "K2TeO4", "space_group": "C2/c", "share_of_atoms": 0.636, "formation_energy_eV_per_atom": -1.643, "structure_is_from": "our own calculations"}, {"formula": "CuO", "space_group": "C2/c", "share_of_atoms": 0.364, "formation_energy_eV_per_atom": -0.813, "structure_is_from": "the Materials Project"}], "energy_above_that_mixture_meV_per_atom": -2}, "structure": {"cell": {"a": 5.799, "b": 8.747, "c": 6.693, "beta": 112.6}, "sites": [["K", "4g", 0, 0.1812, 0], ["Cu", "4h", 0, 0.3343, 0.5], ["Te", "2c", 0, 0, 0.5], ["O", "4i", 0.2522, 0, 0.362], ["O", "8j", 0.1843, 0.1615, 0.6874]], "relaxed_in": "r²SCAN+U (U = 3 eV on Cu)", "before_relaxation": {"source": "a calculated one, made by putting other elements into a structure from the Materials Project or the Crystallography Open Database and relaxing it with the learned potential PET-OMat", "space_group": "C2/m", "cell": {"a": 6.025, "b": 8.817, "c": 6.806, "beta": 113.67}, "sites": [["K", "4g", 0, 0.1843, 0], ["Cu", "4h", 0, 0.3343, 0.5], ["Te", "2c", 0, 0, 0.5], ["O", "4i", 0.2541, 0, 0.3689], ["O", "8j", 0.1757, 0.1631, 0.6913]]}}, "notes_on_the_results": {"notes": ["Through its 6 O, Cu shares edges with 3 Cu and 3 Te. Through its 6 O, Te shares edges with 6 Cu. That count leaves out K.", "Occupations of the d shells' natural orbitals, out of 1 for each spin, with U = 3 eV on Cu: Cu, majority 1.00 × 3, 0.99 × 2 and minority 1.00 × 3, 0.99, 0.35.", "The electrons with a U may settle in several states, and this is the lowest that a search found in this cell."]}, "run_times": {"relaxation_and_ground_state": ["The learned potential PET-MAD, first guess at the structure, which DFT may not use (11 atoms): 14 s on 4 vCPUs (Intel Xeon).", "r²SCAN+U single point, 16 runs: from 6 s (11 atoms, 45 k-points, light settings) to 29 s (22 atoms, 24 k-points, spin-polarised, light settings) on 4 vCPUs (Intel Xeon), summing to 4.9 min.", "r²SCAN+U single point, 7 runs (spin-polarised): from 8 s (22 atoms, 24 k-points, light settings) to 28 s (11 atoms, 360 k-points) on 16 vCPUs, summing to 2.0 min.", "r²SCAN+U search for the lowest filling of the orbitals, 2 runs (spin-polarised, light settings): 16 s (11 atoms, 3×3×3 k-mesh) and 23 s (22 atoms, 12 k-points) on 4 vCPUs (Intel Xeon).", "r²SCAN+U relaxation (11 atoms, 63 k-points, spin-polarised, 6 steps): 36 s on 16 vCPUs (Intel Xeon).", "r²SCAN+U single point with band energies, 4 runs (22 atoms, spin-polarised): from 27 s (24 k-points, bands at 15 k-points) to 1.9 min (180 k-points, bands at 75 k-points) on 16 vCPUs (Intel Xeon), summing to 5.2 min.", "r²SCAN+U+SOC single point with band energies (22 atoms, 24 k-points, bands at 15 k-points): 61 s on 16 vCPUs (Intel Xeon).", "Together these used 2.7 vCPU-hours."]}}